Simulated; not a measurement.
{"material": "amorphous Ga₂₀Ge₁₆S₅₀Se₁₄", "nominal_atomic_percent": {"Ga": 20.0, "Ge": 16.0, "S": 50.0, "Se": 14.0}, "how_its_cells_were_made": "A learned potential (a NEP) cooled 6 melts of about 100 atoms (starting temperature 1200 K) at 0.7 K/ps, under 0.3 GPa, and another, PET-MAD, annealed them. VASP, in r²SCAN+rVV10 without spin, then relaxed each glass's atoms and volume at 0 K. The melts were cooled under a load, which was chosen to bring six trial glasses near their measured densities. So fast a quench leaves more disorder than a real glass has, and the composition may really crystallise or unmix.", "cell": "Number 2 of 6. One cell's values scatter about the glass's.", "atoms_in_the_cell": {"Ga": 20, "Ge": 16, "S": 50, "Se": 14}, "structure": {"method": "A learned potential's quench, last relaxed in r²SCAN+rVV10 by our DFT code.", "cubic_cell_side_angstrom": 13.744, "positions_angstrom": {"Ga": [[8.34, 11.24, 10.05], [3.95, 7.2, 2.99], [10.52, 12.83, 7.74], [3.1, 0.28, 11.6], [3.79, 4.15, 11.85], [5.37, 4.32, 3.23], [11.59, 7.08, 5.44], [4.86, 0.35, 6.35], [5.37, 6.35, 6.4], [4.63, 11.21, 8.58], [9.42, 11.8, 12.97], [5.46, 8.14, 9.56], [7.93, 11.84, 3.13], [6.22, 6.26, 12.0], [11.03, 3.97, 11.3], [7.48, 3.51, 5.71], [10.1, 8.99, 1.99], [3.16, 2.94, 8.99], [9.98, 6.52, 13.22], [12.46, 9.41, 7.87]], "Ge": [[1.19, 9.11, 9.28], [7.49, 8.52, 4.45], [1.78, 9.43, 0.98], [9.22, 0.88, 10.72], [1.43, 1.87, 6.2], [6.33, 1.11, 3.02], [2.97, 12.64, 0.27], [13.69, 12.44, 5.8], [6.85, 7.31, 1.57], [11.49, 3.9, 1.13], [10.7, 1.97, 8.34], [0.93, 12.14, 2.97], [6.43, 4.27, 9.54], [9.85, 0.59, 1.69], [13.0, 4.5, 4.5], [2.34, 7.14, 11.91]], "S": [[10.81, 0.94, 6.43], [13.71, 6.2, 5.67], [4.01, 5.63, 4.64], [3.22, 1.23, 5.1], [7.47, 7.21, 6.15], [4.78, 1.29, 8.58], [8.49, 1.86, 8.85], [1.65, 3.6, 7.53], [8.57, 11.82, 7.93], [0.08, 10.82, 1.38], [9.81, 10.25, 11.41], [7.5, 4.39, 3.68], [0.8, 8.89, 7.12], [9.62, 13.22, 3.58], [2.41, 2.41, 11.13], [7.84, 13.08, 11.56], [1.45, 12.75, 12.43], [8.31, 10.43, 4.92], [5.1, 5.93, 1.38], [4.53, 7.84, 11.75], [4.66, 0.07, 13.18], [1.01, 8.68, 12.77], [1.43, 6.93, 9.93], [5.97, 4.09, 12.5], [9.47, 2.48, 12.17], [0.45, 0.21, 7.36], [6.17, 10.31, 10.04], [9.48, 4.18, 6.63], [9.48, 4.78, 0.82], [5.73, 8.83, 2.94], [6.89, 1.25, 5.3], [2.9, 10.38, 9.92], [12.98, 13.25, 3.87], [0.27, 2.56, 4.38], [5.11, 11.85, 6.52], [11.19, 0.1, 9.81], [11.89, 11.34, 6.64], [8.69, 7.27, 2.87], [2.38, 5.33, 13.15], [4.1, 4.9, 9.67], [12.77, 5.27, 2.42], [2.3, 13.66, 2.13], [10.32, 6.09, 11.09], [7.16, 6.61, 9.9], [11.37, 2.08, 2.39], [10.91, 13.23, 0.06], [13.0, 9.91, 10.0], [7.64, 7.6, 13.27], [4.62, 2.42, 2.38], [5.82, 4.21, 7.12]], "Se": [[11.53, 9.03, 3.92], [3.85, 10.49, 0.76], [3.47, 13.3, 9.3], [11.45, 8.2, 0.25], [1.64, 11.03, 4.94], [1.75, 7.89, 2.76], [10.51, 4.85, 4.77], [12.06, 3.64, 9.13], [10.66, 7.93, 7.44], [4.15, 7.97, 7.61], [5.67, 12.62, 3.01], [8.37, 10.53, 1.13], [12.8, 3.73, 12.93], [7.77, 1.59, 1.18]]}}, "density": {"method": "The volume that VASP's r²SCAN+rVV10 gave after the learned potential's quench.", "known_error": "It was about 4% under the measured density in 32 chalcogenide glasses and films.", "g_per_cm3": 3.37}, "thermal_conductivity": {"method": "Calculated by the harmonic theory of Allen and Feldman, in r²SCAN+rVV10 without spin, by our plane-wave PAW DFT code. That relaxed the cell's atoms again at its volume, to 0.003 eV/Å, and found its force constants by perturbation theory, at 420 eV and Γ. They were interpolated to 4×4×4 wavevectors. The long-ranged forces of the Born charges are left out in this cell, where the filled and empty levels at that k-point, which may be a defect's, lie within 0.5 eV, and the levels there are smeared by 0.05 eV. A mode's diffusivity sums its couplings to the others by the heat flux, and we gave that sum's delta function a Gaussian's standard deviation of 0.58 meV, which is four spacings of the lower half of the modes. The modes have Bose–Einstein statistics, and the structure is frozen at every temperature. Anharmonicity, the long free paths of sound waves, any electrons' heat and a film's interfaces are left out.", "known_error": "It usually reads low, and it failed its check on changes. For about 35 chalcogenide glasses and films at room temperature, it gave a median of about 0.75 of the measured value, and 0.6 to 1.15 for eight in ten. Most bulk selenides read about 0.7, as did Ge₂Sb₂Te₅, the best-measured film, while one laboratory's films and two Te-rich glasses mostly read high. It followed the changes among bulk Ge–Ga–Se glasses, but among like tellurides it did worse than assuming none. Other temperatures are unchecked, and many such glasses soften or crystallise below 600 K.", "at_300_k_w_per_m_k": 0.21, "along_x_y_and_z_at_300_k_w_per_m_k": [0.146, 0.246, 0.239], "by_temperature_w_per_m_k": {"100 K": 0.176, "150 K": 0.194, "200 K": 0.203, "250 K": 0.207, "300 K": 0.21, "400 K": 0.213, "500 K": 0.215, "600 K": 0.216}}, "run_times": ["r²SCAN+rVV10 relaxation, perturbation theory and Allen–Feldman sums in our DFT code (100 atoms): 1,879 s on 16 vCPUs (AMD EPYC)."]}